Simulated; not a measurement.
{"formula": "P2Se5", "space_group": "P2_1/c", "property": "the band gap as a Kohn–Sham gap plus an explicit derivative discontinuity", "method": {"name": "the GLLB-SC potential, starting from the crystal as relaxed in r²SCAN+rVV10", "program": "GPAW 26.7.0", "run_in": "GLLB-SC", "in_general": "Kuisma and colleagues' potential (2010) models exact exchange, and jumps when an electron is added. It runs self-consistently on the ground state's structure, in any antiferromagnetic order, without spin–orbit coupling. Against measured gaps (Tran and Blaha's list, 2017), at measured cells, ours err by 0.35 eV without bias for 29 common s–p semiconductors. They average 0.8 eV too high for 19 wide-gap insulators, and 0.9 too low for four copper(I) compounds. GPAW gives the levels and the discontinuity, and our own scripts find the band edges. Any check in JDFTx uses pseudopotentials from an atomic solver of our own, since it can't read GPAW's files."}, "structure": {"cell": {"a": 6.954, "b": 20.427, "c": 5.768, "beta": 113.88}, "sites": [["P", "4e", 0.2228, 0.0475, 0.2989], ["P", "4e", 0.2289, 0.1661, 0.7131], ["Se", "4e", 0.0563, 0.692, 0.1417], ["Se", "4e", 0.0667, 0.6058, 0.432], ["Se", "4e", 0.2303, 0.055, 0.693], ["Se", "4e", 0.4906, 0.6916, 0.872], ["Se", "4e", 0.4885, 0.6053, 0.157]], "relaxed_in": "r²SCAN+rVV10", "starting_structure": "a measured one from the Crystallography Open Database"}, "values": {"band_gap_in_GLLB-SC_in_eV": 2.13, "excess_of_the_least_direct_gap_over_the_band_gap_in_GLLB-SC_in_eV": 0}, "notes_on_the_results": {"notes": ["Band gap in GLLB-SC, by GPAW, on the structure that r²SCAN+rVV10 gave: 2.13 eV, direct, at a point near k = (0, 0, 0.45). Here k is in the reciprocal axes of the conventional cell.", "The Kohn–Sham levels lie 1.49 eV apart, and the derivative discontinuity raises the empty ones by 0.64 eV.", "Band gap in r²SCAN+rVV10 itself, by our DFT code in the ground state: 1.34 eV, indirect, from a point near k = (0.04, 0.01, −0.45) to a point near k = (0.07, 0.01, 0.4)."]}, "run_times": {"this_calculation": ["GPAW, GLLB-SC ground state and band-edge search (28 atoms, 16 k-points): 27 min on 16 vCPUs (Intel Xeon)."]}}